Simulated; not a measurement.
{"formula": "Sc2RhIn", "space_group": "P4/mmm", "property": "electric field gradients and quadrupole couplings", "method": {"name": "r²SCAN", "program": "dft", "known_error": "In our tests on 74 crystals, 83 quadrupole couplings of various elements lay typically 10% from the measured ones, and within 25% four times in five, though small ones can be far off."}, "notes": ["The gradients are for atoms at rest. Vzz is the tensor's principal value of largest size. A coupling is the size of eQVzz/h, for the isotope's tabulated quadrupole moment Q (Stone, IAEA, INDC(NDS)-0833, 2021).", "Spin–orbit coupling is left out, which can move the gradients at and beside In. In our tests it moved some heavy elements' by next to nothing, and Bi's in Bi₂Se₃ by over half."], "caution": "Some of these results are doubtful; see the notes after them.", "values": {"sites": {"Sc": {"Vzz_1e21_V_per_m2": 0.22, "asymmetry": 0.0, "isotope": "45Sc", "quadrupole_coupling_size_MHz": 1.2, "highest_NQR_line_MHz": 0.256}, "Rh": {"Vzz_1e21_V_per_m2": 2.62, "asymmetry": 0.0}, "In": {"Vzz_1e21_V_per_m2": -7.49, "asymmetry": 0.0, "Vzz_axis": "along c", "isotope": "115In", "quadrupole_coupling_size_MHz": 140, "highest_NQR_line_MHz": 23.3}}}, "structure": {"cell": {"a": 3.208, "c": 7.611}, "sites": [["Sc", "2g", 0, 0, 0.2118], ["Rh", "1c", 0.5, 0.5, 0], ["In", "1d", 0.5, 0.5, 0.5]], "relaxed_in": "r²SCAN", "starting_structure": "a calculated one, made by putting other elements into a structure from the Materials Project or the Crystallography Open Database and relaxing it with the learned potential PET-OMat"}, "ground_state": {"method": "r²SCAN", "program": "dft", "energy_above_hull_meV_per_atom": 30, "magnetic_order": "none"}, "notes_on_the_results": {"notes": ["By Löwdin's projections, In's p orbital along the axis of Vzz holds 1.03 electrons, and the two across it 0.79 each on average. These counts move charge from anions to cations, so they compare only between sites with like neighbours, and to about 0.03 electron. In our tests such counts followed large changes of a gradient, but not always those of about 10%.", "At Sc and Rh, a coarser mesh of k-points may change the gradient by up to a quarter, or by 0.04 × 10²¹ V/m² where it is small."]}, "run_times": {"this_property": ["r²SCAN single point with electric field gradients (4 atoms, 12,500 k-points): 11 s on 16 vCPUs (AMD EPYC).", "r²SCAN single point with electric field gradients (4 atoms, 5,054 k-points): 21 s on 4 vCPUs (AMD EPYC).", "r²SCAN single point (4 atoms, 2,700 k-points): 19 s on 4 vCPUs (AMD EPYC).", "Together these used 5.6 vCPU-minutes."]}}